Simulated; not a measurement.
{"formula": "HfS2", "space_group": "R-3m", "property": "lattice thermal conductivity", "of": {"temperature_K": 600}, "method": {"name": "the phonons' Boltzmann equation with three-phonon, four-phonon and isotope scattering, and wave-like tunnelling between branches, on forces from r²SCAN+rVV10", "program": "The DFT code, phono3py 4.13 and FourPhonon 1.3, with our own scripts for the force constants", "known_error": "In our test of r²SCAN+rVV10 near 300 K on 14 crystals of layers or chains, and none of molecules, it was typically a factor of 1.4 from the measured value, and mostly too high."}, "notes": ["The conductivity is a mean over directions, for the perfect lattice as it is at 0 K, whether or not that survives to this temperature.", "The force constants were fitted to the forces in 124 randomly displaced supercells, with Born charges found by perturbation theory with r²SCAN.", "Across weak bonds the value is the least sure: in three layered crystals, other random supercells moved it by 11 to 24%, and the ratio of the best direction to the worst by up to 37%.", "The strongest bonds set the cubic forces' share, which says little of a loosely held atom.", "The carriers' medians are weighted by the heat that each mode carries, and that of the free path needn't be the product of the other two. These medians follow whichever modes still carry the heat, so more scattering can raise them.", "The carriers' speed along a direction is only its part that way, and the figures that name no direction are of the mean.", "Branches are counted from the lowest at each wavevector.", "The phonons' mesh has 2,025 wavevectors, and a listed mode's share of the heat is that of all its equivalent wavevectors together. The modes nearest Γ also stand for the longer waves that the mesh misses, so their shares, and those of the lowest frequencies, depend on the mesh.", "Tunnelling between branches is in the conductivity, and is left out of the shares of the heat and of the medians. Tunnelling isn't calculated again for any figure in grains, with one isotope or without four-phonon scattering.", "The grains' walls are taken to scatter every phonon.", "Wavevectors q are in the reciprocal axes of the conventional cell.", "The values leave out spin–orbit coupling.", "The remaining notes are on the crystal's structure and ground state.", "The gap in r²SCAN+rVV10 is typically 20 to 30% too narrow, by our tests."], "caution": "Some of these results are doubtful; see the notes after them.", "structure": {"cell": {"a": 3.632, "c": 35.655}, "sites": [["Hf", "6c", 0, 0, 0.0824], ["S", "6c", 0, 0, 0.2106], ["S", "6c", 0, 0, 0.3755]], "relaxed_in": "r²SCAN+rVV10", "starting_structure": "a calculated one from the Alexandria database"}, "values": {"conductivity_W_per_m_K": 4.7, "conductivity_by_axis_W_per_m_K": {"a": 6.7, "b": 6.7, "c": 0.92}, "isotopically_pure_conductivity_W_per_m_K": 4.8, "conductivity_in_100_nm_grains_W_per_m_K": 3.4, "lattice_thermal_diffusivity_mm2_per_s": 2.7, "isochoric_heat_capacity_MJ_per_m3_K": 1.78, "heat_carriers": {"median_free_path_nm": 28, "median_speed_km_per_s": 2.9, "median_lifetime_ps": 8.6, "percent_of_heat_capacity_that_carries_half_the_heat": 1.7}, "heat_carriers_along_the_best_direction": {"median_speed_km_per_s": 2.7, "median_lifetime_ps": 8.2, "percent_of_heat_capacity_that_carries_half_the_heat": 1.0}, "heat_carriers_along_the_worst_direction": {"median_speed_km_per_s": 1.5, "median_lifetime_ps": 21, "percent_of_heat_capacity_that_carries_half_the_heat": 0.2}, "frequency_below_which_heat_is_carried_cm-1": {"50%": 60, "90%": 124}, "percent_of_heat_by_frequency_cm-1": {"0 to 40": 41, "40 to 60": 8, "60 to 80": 14, "80 to 100": 15, "100 to 120": 10, "120 to 140": 6, "140 to 160": 1, "160 to 180": 0, "over 180": 5}, "percent_of_heat_by_branch": {"1": 9, "2": 13, "3": 10, "4": 20, "5": 24, "6": 19, "7 to 18": 5}, "modes_that_carry_the_most_heat": [{"branch": 4, "at": "q = (1/15, 0, 0)", "equivalent_wavevectors": 6, "frequency_cm-1": 36, "speed_km_per_s": 4.9, "lifetime_ps": 29, "percent_of_heat": 3.1}, {"branch": 4, "at": "q = (0, 1/15, 1/3)", "equivalent_wavevectors": 6, "frequency_cm-1": 36, "speed_km_per_s": 4.9, "lifetime_ps": 30, "percent_of_heat": 2.8}, {"branch": 4, "at": "q = (1/15, 0, 1/3)", "equivalent_wavevectors": 6, "frequency_cm-1": 36, "speed_km_per_s": 4.8, "lifetime_ps": 27, "percent_of_heat": 2.4}, {"branch": 2, "at": "q = (1/15, 0, 0)", "equivalent_wavevectors": 6, "frequency_cm-1": 22, "speed_km_per_s": 3.0, "lifetime_ps": 58, "percent_of_heat": 2.3}, {"branch": 2, "at": "q = (1/15, 0, 1/3)", "equivalent_wavevectors": 6, "frequency_cm-1": 22, "speed_km_per_s": 2.9, "lifetime_ps": 60, "percent_of_heat": 2.0}, {"branch": 4, "at": "q = (0, 1/15, 2/3)", "equivalent_wavevectors": 6, "frequency_cm-1": 36, "speed_km_per_s": 4.8, "lifetime_ps": 30, "percent_of_heat": 2.0}, {"branch": 2, "at": "q = (0, 1/15, 1/3)", "equivalent_wavevectors": 6, "frequency_cm-1": 23, "speed_km_per_s": 2.9, "lifetime_ps": 50, "percent_of_heat": 1.6}, {"branch": 4, "at": "q = (1/15, 0, 2/3)", "equivalent_wavevectors": 6, "frequency_cm-1": 37, "speed_km_per_s": 4.5, "lifetime_ps": 24, "percent_of_heat": 1.4}], "heat_capacity_weighted_anharmonic_linewidth_percent_of_frequency": 6.5, "cubic_forces_at_classical_thermal_displacements_percent_of_harmonic": 23, "four_phonon_percent_of_heat_carrying_phonons_scattering": 15, "tunnelling_percent_of_conductivity": 3}, "ground_state": {"method": "r²SCAN+rVV10", "program": "dft", "energy_above_hull_meV_per_atom": 0, "magnetic_order": "none"}, "notes_on_the_results": {"notes": ["The conductivity would be 22% higher without four-phonon scattering, and 6% lower in the relaxation-time approximation.", "Our own correction for the longest sound waves, which phono3py's mesh samples poorly, gives 8% of the conductivity.", "At 600 K its phonons are strongly damped. Heat then also shifts their frequencies, which is left out, and can change the value by a third or more.", "A separate calculation of its harmonic spectrum, by frozen waves, found no imaginary mode at its own wavevectors."]}, "run_times": {"this_property": ["Drawing of randomly displaced supercells: 1 s on 4 vCPUs (AMD EPYC).", "r²SCAN+rVV10 single point, 98 runs: from 6 s (30 atoms, 10 k-points) to 17 s (30 atoms, 20 k-points) on 16 vCPUs (AMD EPYC), summing to 16 min.", "r²SCAN+rVV10 single point, 30 runs (18 atoms): from 8 s (18 k-points) to 17 s (20 k-points) on 4 vCPUs (AMD EPYC), summing to 5.8 min.", "r²SCAN DFPT permittivity and Born charges with their ground state (6 atoms, 128 k-points, 128-point k-mesh for the density and further k-points of its own for the field's response): 44 s on 4 vCPUs (AMD EPYC).", "phono3py and FourPhonon, phonon Boltzmann transport with three-phonon scattering and randomly sampled four-phonon processes, after a fit of force constants to given forces (6 atoms, 2,025 three-phonon q-points): 3.0 min on 16 vCPUs (AMD EPYC).", "Together these used 5.5 vCPU-hours."]}}